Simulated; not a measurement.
{"material": "amorphous Zr₀.₈Sn₀.₂O₂ on 4H-SiC", "family": "amorphous insulators on GaN and silicon carbide", "design": {"channel": "4H-SiC", "host": "Zr", "guest": "Sn", "share": 0.2, "nitrogen": 0}, "what": "one periodic stack of amorphous Zr₀.₈Sn₀.₂O₂ and 4H-SiC(0001), with two interfaces", "formula": "Sn6Zr24C120H24O72Si120", "method": "Quenched from the melt with the learned potential PET-MAD, and partly relaxed in r²SCAN with the channel's inner planes held. The barriers use this stack's line-up, HSE06 edges for the channel, and dielectric-dependent PBE0 edges for the vibrating glass. The channel is two mirrored halves, whose backs are capped with hydrogen and face each other across a gap.", "check_against_measurements": {"summary": "Barriers for holes were compared with 18 photoemission values from three groups, mostly of simple oxides on GaN. A change of insulator within one group's values was 0.63 eV off, against 1.03 eV for predicting no change, but among the metal oxides alone it was hardly better than predicting no change. Barriers for electrons failed the same check (1.6 eV off, no better than no change), and oxynitrides, the interface's own dipole and the other properties are unchecked.", "properties": {"barrier for holes": {"bar": "missed, with an error in a change of 0.63 eV, where 0.5 was allowed and predicting no change gives 1.03", "least_change_taken_as_resolved": "0.65 eV"}}, "failed": {"barrier for electrons": "an error in a change of 1.63 eV, against a bar of 0.50 and 1.60 for predicting no change"}}, "known_limit": "Against 12 measured cases on GaN and SiC, ten of this method's conduction edges were within about 0.8 eV, as often high as low. MgO's was about 3 eV too low, and that of an oxide of Al and Ti 1.5 eV too high. So a change in the barrier for electrons between insulators was no better than predicting none.", "caveats": ["By our own rule, a cell is partly crystallised if its cations' strongest Bragg peak is over half a perfect crystal's. Glassy ones have 0.15 to 0.4 of it, and some lie between.", "The hybrid's gaps of these glasses can miss those of real films by about 2 eV either way. Silica's is 9.9 eV against a measured 8.9 (Afanas'ev and Stesmans, 2000), and MgO's barriers on GaN are 2.3 eV for holes and 0.1 for electrons, against a measured 1.2 and 2.8 (Supardan and colleagues, 2019)."], "quench_ps": 13.8, "partly_crystallised": false, "strongest_bragg_peak_of_the_cations": 0.368, "barriers_ev": {"electrons": -0.249, "holes": 1.993}, "r2scan_gap_at_one_k_point_ev": 1.94, "largest_force_left_ev_angstrom": 0.089, "structure_from_learned_potential": {"lattice_angstrom": [[9.228, 5.328, 0.0], [-9.228, 5.328, 0.0], [0.0, 0.0, 43.537]], "sites_fractional": [["Si", 0.0019, 0.5056, 0.6301], ["Si", 0.1729, 0.8383, 0.6302], ["Si", 0.0011, 0.0056, 0.6286], ["Si", 0.1734, 0.3369, 0.6315], ["Si", 0.3346, 0.668, 0.63], ["Si", 0.3316, 0.168, 0.6306], ["Si", 0.5039, 0.5049, 0.6286], ["Si", 0.669, 0.8373, 0.6285], ["Si", 0.5048, 0.0086, 0.6304], ["Si", 0.6725, 0.3388, 0.6297], ["Si", 0.8346, 0.6717, 0.6294], ["Si", 0.8363, 0.1696, 0.6294], ["C", 0.1692, 0.6699, 0.6156], ["C", 0.3367, 0.0044, 0.6155], ["C", 0.1695, 0.1713, 0.6148], ["C", 0.3354, 0.5033, 0.6151], ["C", 0.4999, 0.8375, 0.6162], ["C", 0.5019, 0.3347, 0.6163], ["C", 0.6692, 0.6708, 0.6141], ["C", 0.8344, 0.0035, 0.6141], ["C", 0.67, 0.1713, 0.6149], ["C", 0.8363, 0.5047, 0.6149], ["C", 0.0045, 0.8376, 0.6159], ["C", 0.0051, 0.3384, 0.6167], ["Si", 0.167, 0.6671, 0.5719], ["Si", 0.3338, 0.0008, 0.572], ["Si", 0.1674, 0.1678, 0.5718], ["Si", 0.3331, 0.5003, 0.5718], ["Si", 0.4995, 0.834, 0.5721], ["Si", 0.5, 0.333, 0.5722], ["Si", 0.6671, 0.6673, 0.5714], ["Si", 0.8334, 0.0006, 0.5713], ["Si", 0.6669, 0.1673, 0.5717], ["Si", 0.8338, 0.5006, 0.5717], ["Si", 0.001, 0.834, 0.5721], ["Si", 0.0012, 0.3343, 0.5724], ["C", 0.1667, 0.5, 0.5573], ["C", 0.3333, 0.8333, 0.5573], ["C", 0.1667, 1.0, 0.5573], ["C", 0.3333, 0.3333, 0.5573], ["C", 0.5, 0.6667, 0.5573], ["C", 0.5, 0.1667, 0.5573], ["C", 0.6667, 0.5, 0.5573], ["C", 0.8333, 0.8333, 0.5573], ["C", 0.6667, 1.0, 0.5573], ["C", 0.8333, 0.3333, 0.5573], ["C", 0.0, 0.6667, 0.5573], ["C", 0.0, 0.1667, 0.5573], ["Si", 0.1667, 0.5, 0.5138], ["Si", 0.3333, 0.8333, 0.5138], ["Si", 0.1667, 1.0, 0.5138], ["Si", 0.3333, 0.3333, 0.5138], ["Si", 0.5, 0.6667, 0.5138], ["Si", 0.5, 0.1667, 0.5138], ["Si", 0.6667, 0.5, 0.5138], ["Si", 0.8333, 0.8333, 0.5138], ["Si", 0.6667, 1.0, 0.5138], ["Si", 0.8333, 0.3333, 0.5138], ["Si", 0.0, 0.6667, 0.5138], ["Si", 0.0, 0.1667, 0.5138], ["C", 0.1667, 0.6667, 0.4993], ["C", 0.3333, 0.0, 0.4993], ["C", 0.1667, 0.1667, 0.4993], ["C", 0.3333, 0.5, 0.4993], ["C", 0.5, 0.8333, 0.4993], ["C", 0.5, 0.3333, 0.4993], ["C", 0.6667, 0.6667, 0.4993], ["C", 0.8333, 0.0, 0.4993], ["C", 0.6667, 0.1667, 0.4993], ["C", 0.8333, 0.5, 0.4993], ["C", 0.0, 0.8333, 0.4993], ["C", 0.0, 0.3333, 0.4993], ["Si", 0.1667, 0.6667, 0.4559], ["Si", 0.3333, 0.0, 0.4559], ["Si", 0.1667, 0.1667, 0.4559], ["Si", 0.3333, 0.5, 0.4559], ["Si", 0.5, 0.8333, 0.4559], ["Si", 0.5, 0.3333, 0.4559], ["Si", 0.6667, 0.6667, 0.4559], ["Si", 0.8333, 0.0, 0.4559], ["Si", 0.6667, 0.1667, 0.4559], ["Si", 0.8333, 0.5, 0.4559], ["Si", 0.0, 0.8333, 0.4559], ["Si", 0.0, 0.3333, 0.4559], ["C", 1.0, 0.5, 0.4416], ["C", 0.1667, 0.8333, 0.4416], ["C", 0.0, 0.0, 0.4416], ["C", 0.1667, 0.3333, 0.4416], ["C", 0.3333, 0.6667, 0.4416], ["C", 0.3333, 0.1667, 0.4416], ["C", 0.5, 0.5, 0.4416], ["C", 0.6667, 0.8333, 0.4416], ["C", 0.5, 1.0, 0.4416], ["C", 0.6667, 0.3333, 0.4416], ["C", 0.8333, 0.6667, 0.4416], ["C", 0.8333, 0.1667, 0.4416], ["Si", 1.0, 0.5, 0.3981], ["Si", 0.1667, 0.8333, 0.3981], ["Si", 0.0, 0.0, 0.3981], ["Si", 0.1667, 0.3333, 0.3981], ["Si", 0.3333, 0.6667, 0.3981], ["Si", 0.3333, 0.1667, 0.3981], ["Si", 0.5, 0.5, 0.3981], ["Si", 0.6667, 0.8333, 0.3981], ["Si", 0.5, 1.0, 0.3981], ["Si", 0.6667, 0.3333, 0.3981], ["Si", 0.8333, 0.6667, 0.3981], ["Si", 0.8333, 0.1667, 0.3981], ["C", 0.1667, 0.6667, 0.3836], ["C", 0.3333, 0.0, 0.3836], ["C", 0.1667, 0.1667, 0.3836], ["C", 0.3333, 0.5, 0.3836], ["C", 0.5, 0.8333, 0.3836], ["C", 0.5, 0.3333, 0.3836], ["C", 0.6667, 0.6667, 0.3836], ["C", 0.8333, 0.0, 0.3836], ["C", 0.6667, 0.1667, 0.3836], ["C", 0.8333, 0.5, 0.3836], ["C", 0.0, 0.8333, 0.3836], ["C", 0.0, 0.3333, 0.3836], ["H", 0.1667, 0.6667, 0.3591], ["H", 0.3333, 0.0, 0.3591], ["H", 0.1667, 0.1667, 0.3591], ["H", 0.3333, 0.5, 0.3591], ["H", 0.5, 0.8333, 0.3591], ["H", 0.5, 0.3333, 0.3591], ["H", 0.6667, 0.6667, 0.3591], ["H", 0.8333, 0.0, 0.3591], ["H", 0.6667, 0.1667, 0.3591], ["H", 0.8333, 0.5, 0.3591], ["H", 0.0, 0.8333, 0.3591], ["H", 0.0, 0.3333, 0.3591], ["Si", 0.9971, 0.4965, 0.9993], ["Si", 0.1663, 0.8332, 0.9997], ["Si", 0.9972, 0.998, 0.9993], ["Si", 0.1636, 0.3327, 0.0001], ["Si", 0.3351, 0.6678, 0.0001], ["Si", 0.3323, 0.1644, 0.9999], ["Si", 0.4985, 0.4956, 0.9993], ["Si", 0.6638, 0.8332, 0.9984], ["Si", 0.4973, 0.9983, 0.999], ["Si", 0.6653, 0.3349, 0.9992], ["Si", 0.8355, 0.6684, 1.0], ["Si", 0.8314, 0.1647, 0.9996], ["C", 0.1651, 0.6647, 0.0132], ["C", 0.332, 0.9986, 0.0143], ["C", 0.165, 0.1659, 0.0135], ["C", 0.3329, 0.4989, 0.014], ["C", 0.4996, 0.8338, 0.0147], ["C", 0.4989, 0.3316, 0.0145], ["C", 0.6654, 0.6657, 0.0128], ["C", 0.831, 0.998, 0.0138], ["C", 0.6647, 0.167, 0.0132], ["C", 0.8325, 0.4996, 0.0141], ["C", 0.0002, 0.8337, 0.0147], ["C", 0.998, 0.3322, 0.0146], ["Si", 0.1663, 0.6663, 0.0574], ["Si", 0.3332, 0.9997, 0.0576], ["Si", 0.1662, 0.1664, 0.0574], ["Si", 0.3335, 0.4998, 0.0576], ["Si", 0.5002, 0.8337, 0.0577], ["Si", 0.5, 0.3331, 0.0578], ["Si", 0.6663, 0.6667, 0.0571], ["Si", 0.8327, 0.9994, 0.0574], ["Si", 0.6661, 0.1667, 0.0572], ["Si", 0.8332, 0.4998, 0.0576], ["Si", 0.0001, 0.8335, 0.0578], ["Si", 0.9996, 0.3332, 0.0578], ["C", 0.1667, 0.5, 0.0722], ["C", 0.3333, 0.8333, 0.0722], ["C", 0.1667, 1.0, 0.0722], ["C", 0.3333, 0.3333, 0.0722], ["C", 0.5, 0.6667, 0.0722], ["C", 0.5, 0.1667, 0.0722], ["C", 0.6667, 0.5, 0.0722], ["C", 0.8333, 0.8333, 0.0722], ["C", 0.6667, 1.0, 0.0722], ["C", 0.8333, 0.3333, 0.0722], ["C", 0.0, 0.6667, 0.0722], ["C", 0.0, 0.1667, 0.0722], ["Si", 0.1667, 0.5, 0.1157], ["Si", 0.3333, 0.8333, 0.1157], ["Si", 0.1667, 1.0, 0.1157], ["Si", 0.3333, 0.3333, 0.1157], ["Si", 0.5, 0.6667, 0.1157], ["Si", 0.5, 0.1667, 0.1157], ["Si", 0.6667, 0.5, 0.1157], ["Si", 0.8333, 0.8333, 0.1157], ["Si", 0.6667, 1.0, 0.1157], ["Si", 0.8333, 0.3333, 0.1157], ["Si", 0.0, 0.6667, 0.1157], ["Si", 0.0, 0.1667, 0.1157], ["C", 0.1667, 0.6667, 0.1302], ["C", 0.3333, 0.0, 0.1302], ["C", 0.1667, 0.1667, 0.1302], ["C", 0.3333, 0.5, 0.1302], ["C", 0.5, 0.8333, 0.1302], ["C", 0.5, 0.3333, 0.1302], ["C", 0.6667, 0.6667, 0.1302], ["C", 0.8333, 0.0, 0.1302], ["C", 0.6667, 0.1667, 0.1302], ["C", 0.8333, 0.5, 0.1302], ["C", 0.0, 0.8333, 0.1302], ["C", 0.0, 0.3333, 0.1302], ["Si", 0.1667, 0.6667, 0.1735], ["Si", 0.3333, 0.0, 0.1735], ["Si", 0.1667, 0.1667, 0.1735], ["Si", 0.3333, 0.5, 0.1735], ["Si", 0.5, 0.8333, 0.1735], ["Si", 0.5, 0.3333, 0.1735], ["Si", 0.6667, 0.6667, 0.1735], ["Si", 0.8333, 0.0, 0.1735], ["Si", 0.6667, 0.1667, 0.1735], ["Si", 0.8333, 0.5, 0.1735], ["Si", 0.0, 0.8333, 0.1735], ["Si", 0.0, 0.3333, 0.1735], ["C", 1.0, 0.5, 0.1878], ["C", 0.1667, 0.8333, 0.1878], ["C", 0.0, 0.0, 0.1878], ["C", 0.1667, 0.3333, 0.1878], ["C", 0.3333, 0.6667, 0.1878], ["C", 0.3333, 0.1667, 0.1878], ["C", 0.5, 0.5, 0.1878], ["C", 0.6667, 0.8333, 0.1878], ["C", 0.5, 1.0, 0.1878], ["C", 0.6667, 0.3333, 0.1878], ["C", 0.8333, 0.6667, 0.1878], ["C", 0.8333, 0.1667, 0.1878], ["Si", 1.0, 0.5, 0.2313], ["Si", 0.1667, 0.8333, 0.2313], ["Si", 0.0, 0.0, 0.2313], ["Si", 0.1667, 0.3333, 0.2313], ["Si", 0.3333, 0.6667, 0.2313], ["Si", 0.3333, 0.1667, 0.2313], ["Si", 0.5, 0.5, 0.2313], ["Si", 0.6667, 0.8333, 0.2313], ["Si", 0.5, 1.0, 0.2313], ["Si", 0.6667, 0.3333, 0.2313], ["Si", 0.8333, 0.6667, 0.2313], ["Si", 0.8333, 0.1667, 0.2313], ["C", 0.1667, 0.6667, 0.2458], ["C", 0.3333, 0.0, 0.2458], ["C", 0.1667, 0.1667, 0.2458], ["C", 0.3333, 0.5, 0.2458], ["C", 0.5, 0.8333, 0.2458], ["C", 0.5, 0.3333, 0.2458], ["C", 0.6667, 0.6667, 0.2458], ["C", 0.8333, 0.0, 0.2458], ["C", 0.6667, 0.1667, 0.2458], ["C", 0.8333, 0.5, 0.2458], ["C", 0.0, 0.8333, 0.2458], ["C", 0.0, 0.3333, 0.2458], ["H", 0.1667, 0.6667, 0.2704], ["H", 0.3333, 0.0, 0.2704], ["H", 0.1667, 0.1667, 0.2704], ["H", 0.3333, 0.5, 0.2704], ["H", 0.5, 0.8333, 0.2704], ["H", 0.5, 0.3333, 0.2704], ["H", 0.6667, 0.6667, 0.2704], ["H", 0.8333, 0.0, 0.2704], ["H", 0.6667, 0.1667, 0.2704], ["H", 0.8333, 0.5, 0.2704], ["H", 0.0, 0.8333, 0.2704], ["H", 0.0, 0.3333, 0.2704], ["Zr", 0.6037, 0.1796, 0.804], ["O", 0.2015, 0.0448, 0.7241], ["O", 0.693, 0.3469, 0.6675], ["O", 0.1982, 0.8419, 0.6682], ["O", 0.8521, 0.6731, 0.9622], ["O", 0.3184, 0.5731, 0.7841], ["O", 0.668, 0.8397, 0.6654], ["Zr", 0.5373, 0.8768, 0.8269], ["O", 0.3424, 0.1655, 0.9624], ["O", 0.0005, 0.5244, 0.6683], ["O", 0.6645, 0.4667, 0.9044], ["O", 0.1851, 0.8865, 0.7806], ["Zr", 0.3169, 0.0018, 0.8725], ["O", 0.7644, 0.1771, 0.7808], ["Sn", 0.7235, 0.5013, 0.8613], ["O", 0.2382, 0.415, 0.8547], ["Zr", 0.0779, 0.7102, 0.8221], ["O", 0.3483, 0.3641, 0.7302], ["O", 0.3201, 0.1884, 0.8476], ["O", 0.6883, 0.0215, 0.7226], ["Zr", 0.3361, 0.5028, 0.9343], ["O", 0.9815, 0.4829, 0.9611], ["O", 0.5376, 0.5148, 0.7819], ["Zr", 0.1707, 0.2164, 0.8747], ["O", 0.1584, 0.3428, 0.9621], ["O", 0.6431, 0.9862, 0.8987], ["Zr", 0.4796, 0.2889, 0.9303], ["O", 0.0666, 0.5828, 0.8558], ["O", 0.8297, 0.1699, 0.6666], ["Zr", 0.2578, 0.6217, 0.8727], ["O", 0.4922, 0.9885, 0.9616], ["Zr", 0.3974, 0.5353, 0.6998], ["O", 0.8328, 0.3343, 0.9057], ["Zr", 0.3828, 0.48, 0.8198], ["O", 0.313, 0.1509, 0.6684], ["O", 0.5028, 0.1611, 0.8983], ["Zr", 0.1154, 0.1485, 0.6994], ["O", 0.8427, 0.3721, 0.7218], ["Sn", 0.7172, 0.6712, 0.802], ["O", 0.5836, 0.5375, 0.8391], ["Zr", 0.8956, 0.393, 0.7672], ["O", 0.4409, 0.6684, 0.9061], ["O", 0.3036, 0.8387, 0.7254], ["O", 0.1597, 0.4796, 0.9097], ["Zr", 0.2985, 0.7566, 0.7718], ["O", 0.9217, 0.9324, 0.7212], ["O", 0.4979, 0.9293, 0.7852], ["O", 0.9958, 0.9878, 0.9618], ["O", 0.4937, 0.0414, 0.8432], ["O", 0.7417, 0.0833, 0.8371], ["Sn", 0.5293, 0.3584, 0.7523], ["O", 0.9962, 0.1721, 0.8998], ["O", 0.7093, 0.3836, 0.7802], ["Zr", 0.3535, 0.0273, 0.7006], ["O", 0.0228, 0.3171, 0.7876], ["O", 0.7009, 0.3206, 0.8434], ["O", 0.2639, 0.2969, 0.7929], ["O", 0.6636, 0.3527, 0.9608], ["Zr", 0.8467, 0.5199, 0.9324], ["Sn", 0.1684, 0.6685, 0.6967], ["Zr", 0.2107, 0.084, 0.8063], ["O", 0.6514, 0.8348, 0.9609], ["O", 0.4317, 0.1847, 0.7843], ["O", 0.1639, 0.8368, 0.9619], ["O", 0.5131, 0.0336, 0.6685], ["O", 0.9528, 0.6946, 0.9065], ["O", 0.3431, 0.3396, 0.9084], ["Zr", 0.6874, 0.1637, 0.8775], ["O", 0.4442, 0.6772, 0.8436], ["Sn", 0.8167, 0.5277, 0.6964], ["Sn", 0.197, 0.3823, 0.7589], ["O", 0.0511, 0.2405, 0.7295], ["O", 0.1916, 0.3366, 0.6692], ["Zr", 0.0258, 0.858, 0.7482], ["O", 0.6538, 0.5058, 0.7214], ["O", 0.1761, 0.0287, 0.901], ["O", 0.2916, 0.7654, 0.8203], ["O", 0.4859, 0.4765, 0.9613], ["Zr", 0.98, 0.2957, 0.9305], ["Zr", 0.7022, 0.181, 0.6988], ["O", 0.8588, 0.7121, 0.7703], ["O", 0.8401, 0.1692, 0.9625], ["Zr", 0.7179, 0.8657, 0.7089], ["O", 0.5035, 0.5126, 0.6656], ["O", 0.0611, 0.5972, 0.7811], ["O", 0.8592, 0.6558, 0.8328], ["O", 0.9973, 0.0197, 0.6653], ["O", 0.8289, 0.6731, 0.6666], ["O", 0.3233, 0.6539, 0.6686], ["O", 0.0026, 0.6795, 0.7187], ["O", 0.5244, 0.1896, 0.7223], ["Zr", 0.9007, 0.0968, 0.8039], ["Zr", 0.5183, 0.8577, 0.932], ["O", 0.3191, 0.8276, 0.8899], ["O", 0.5378, 0.6978, 0.7239], ["O", 0.3478, 0.6701, 0.9624], ["O", 0.2205, 0.5505, 0.7266], ["O", 0.0203, 0.0164, 0.7813], ["Zr", 0.0491, 0.8772, 0.9329], ["O", 0.0458, 0.1207, 0.8357], ["O", 0.7155, 0.8579, 0.8072], ["O", 0.1566, 0.9153, 0.8395]]}, "structure_after_r2scan": {"lattice_angstrom": [[9.228, 5.328, 0.0], [-9.228, 5.328, 0.0], [0.0, 0.0, 43.537]], "sites_fractional": [["Si", 0.0007, 0.5036, 0.6298], ["Si", 0.1718, 0.8353, 0.6304], ["Si", 0.9986, 0.002, 0.6296], ["Si", 0.1732, 0.3364, 0.6304], ["Si", 0.3335, 0.6662, 0.6296], ["Si", 0.3317, 0.1659, 0.6305], ["Si", 0.5039, 0.5035, 0.6286], ["Si", 0.6677, 0.8349, 0.6286], ["Si", 0.5038, 0.0059, 0.6303], ["Si", 0.6713, 0.3367, 0.6297], ["Si", 0.8338, 0.6693, 0.6295], ["Si", 0.8354, 0.1679, 0.6293], ["C", 0.1681, 0.6679, 0.6155], ["C", 0.3357, 0.0022, 0.6157], ["C", 0.1677, 0.1682, 0.6154], ["C", 0.3359, 0.5024, 0.6149], ["C", 0.4992, 0.8357, 0.6161], ["C", 0.5011, 0.3331, 0.6163], ["C", 0.6689, 0.6692, 0.6143], ["C", 0.8339, 0.0016, 0.6145], ["C", 0.6692, 0.1694, 0.6151], ["C", 0.8352, 0.5027, 0.615], ["C", 0.0036, 0.8359, 0.6164], ["C", 0.0043, 0.3369, 0.6166], ["Si", 0.1668, 0.6668, 0.5718], ["Si", 0.3337, 0.0004, 0.572], ["Si", 0.1668, 0.1669, 0.5719], ["Si", 0.3335, 0.5003, 0.5716], ["Si", 0.4994, 0.8337, 0.572], ["Si", 0.5, 0.3327, 0.5721], ["Si", 0.6671, 0.6671, 0.5714], ["Si", 0.8335, 0.0002, 0.5715], ["Si", 0.6668, 0.1669, 0.5717], ["Si", 0.8336, 0.5003, 0.5717], ["Si", 0.0008, 0.8339, 0.5722], ["Si", 0.001, 0.334, 0.5723], ["C", 0.1667, 0.5, 0.5573], ["C", 0.3333, 0.8333, 0.5573], ["C", 0.1667, 1.0, 0.5573], ["C", 0.3333, 0.3333, 0.5573], ["C", 0.5, 0.6667, 0.5573], ["C", 0.5, 0.1667, 0.5573], ["C", 0.6667, 0.5, 0.5573], ["C", 0.8333, 0.8333, 0.5573], ["C", 0.6667, 1.0, 0.5573], ["C", 0.8333, 0.3333, 0.5573], ["C", 0.0, 0.6667, 0.5573], ["C", 0.0, 0.1667, 0.5573], ["Si", 0.1667, 0.5, 0.5138], ["Si", 0.3333, 0.8333, 0.5138], ["Si", 0.1667, 1.0, 0.5138], ["Si", 0.3333, 0.3333, 0.5138], ["Si", 0.5, 0.6667, 0.5138], ["Si", 0.5, 0.1667, 0.5138], ["Si", 0.6667, 0.5, 0.5138], ["Si", 0.8333, 0.8333, 0.5138], ["Si", 0.6667, 1.0, 0.5138], ["Si", 0.8333, 0.3333, 0.5138], ["Si", 0.0, 0.6667, 0.5138], ["Si", 0.0, 0.1667, 0.5138], ["C", 0.1667, 0.6667, 0.4993], ["C", 0.3333, 0.0, 0.4993], ["C", 0.1667, 0.1667, 0.4993], ["C", 0.3333, 0.5, 0.4993], ["C", 0.5, 0.8333, 0.4993], ["C", 0.5, 0.3333, 0.4993], ["C", 0.6667, 0.6667, 0.4993], ["C", 0.8333, 0.0, 0.4993], ["C", 0.6667, 0.1667, 0.4993], ["C", 0.8333, 0.5, 0.4993], ["C", 0.0, 0.8333, 0.4993], ["C", 0.0, 0.3333, 0.4993], ["Si", 0.1667, 0.6667, 0.4559], ["Si", 0.3333, 0.0, 0.4559], ["Si", 0.1667, 0.1667, 0.4559], ["Si", 0.3333, 0.5, 0.4559], ["Si", 0.5, 0.8333, 0.4559], ["Si", 0.5, 0.3333, 0.4559], ["Si", 0.6667, 0.6667, 0.4559], ["Si", 0.8333, 0.0, 0.4559], ["Si", 0.6667, 0.1667, 0.4559], ["Si", 0.8333, 0.5, 0.4559], ["Si", 0.0, 0.8333, 0.4559], ["Si", 0.0, 0.3333, 0.4559], ["C", 1.0, 0.5, 0.4416], ["C", 0.1667, 0.8333, 0.4416], ["C", 0.0, 0.0, 0.4416], ["C", 0.1667, 0.3333, 0.4416], ["C", 0.3333, 0.6667, 0.4416], ["C", 0.3333, 0.1667, 0.4416], ["C", 0.5, 0.5, 0.4416], ["C", 0.6667, 0.8333, 0.4416], ["C", 0.5, 1.0, 0.4416], ["C", 0.6667, 0.3333, 0.4416], ["C", 0.8333, 0.6667, 0.4416], ["C", 0.8333, 0.1667, 0.4416], ["Si", 1.0, 0.5, 0.3981], ["Si", 0.1667, 0.8333, 0.3981], ["Si", 0.0, 0.0, 0.3981], ["Si", 0.1667, 0.3333, 0.3981], ["Si", 0.3333, 0.6667, 0.3981], ["Si", 0.3333, 0.1667, 0.3981], ["Si", 0.5, 0.5, 0.3981], ["Si", 0.6667, 0.8333, 0.3981], ["Si", 0.5, 1.0, 0.3981], ["Si", 0.6667, 0.3333, 0.3981], ["Si", 0.8333, 0.6667, 0.3981], ["Si", 0.8333, 0.1667, 0.3981], ["C", 0.1667, 0.6667, 0.3836], ["C", 0.3333, 0.0, 0.3836], ["C", 0.1667, 0.1667, 0.3836], ["C", 0.3333, 0.5, 0.3836], ["C", 0.5, 0.8333, 0.3836], ["C", 0.5, 0.3333, 0.3836], ["C", 0.6667, 0.6667, 0.3836], ["C", 0.8333, 0.0, 0.3836], ["C", 0.6667, 0.1667, 0.3836], ["C", 0.8333, 0.5, 0.3836], ["C", 0.0, 0.8333, 0.3836], ["C", 0.0, 0.3333, 0.3836], ["H", 0.1667, 0.6667, 0.3591], ["H", 0.3333, 0.0, 0.3591], ["H", 0.1667, 0.1667, 0.3591], ["H", 0.3333, 0.5, 0.3591], ["H", 0.5, 0.8333, 0.3591], ["H", 0.5, 0.3333, 0.3591], ["H", 0.6667, 0.6667, 0.3591], ["H", 0.8333, 0.0, 0.3591], ["H", 0.6667, 0.1667, 0.3591], ["H", 0.8333, 0.5, 0.3591], ["H", 0.0, 0.8333, 0.3591], ["H", 0.0, 0.3333, 0.3591], ["Si", 0.9959, 0.4945, 0.9996], ["Si", 0.1652, 0.832, 0.9998], ["Si", 0.9963, 0.9963, 0.9995], ["Si", 0.1625, 0.3315, 0.0002], ["Si", 0.334, 0.6658, 0.0002], ["Si", 0.331, 0.1625, 0.0003], ["Si", 0.4962, 0.4935, 0.9993], ["Si", 0.6637, 0.8315, 0.999], ["Si", 0.4963, 0.9962, 0.9991], ["Si", 0.663, 0.3325, 0.9997], ["Si", 0.8343, 0.6668, 0.0004], ["Si", 0.8306, 0.1631, 0.9998], ["C", 0.1643, 0.6634, 0.013], ["C", 0.3313, 0.9969, 0.0144], ["C", 0.1641, 0.1648, 0.0135], ["C", 0.3316, 0.4974, 0.0141], ["C", 0.4988, 0.832, 0.0146], ["C", 0.4973, 0.3302, 0.0147], ["C", 0.6641, 0.6636, 0.0128], ["C", 0.8306, 0.9968, 0.014], ["C", 0.6638, 0.1653, 0.0132], ["C", 0.8313, 0.498, 0.0141], ["C", 0.9994, 0.8323, 0.0148], ["C", 0.997, 0.3306, 0.0147], ["Si", 0.1661, 0.666, 0.0573], ["Si", 0.333, 0.9993, 0.0577], ["Si", 0.166, 0.1662, 0.0574], ["Si", 0.3332, 0.4995, 0.0576], ["Si", 0.5, 0.8333, 0.0577], ["Si", 0.4996, 0.3328, 0.0578], ["Si", 0.666, 0.6661, 0.0572], ["Si", 0.8327, 0.9992, 0.0575], ["Si", 0.6659, 0.1664, 0.0572], ["Si", 0.833, 0.4994, 0.0577], ["Si", 0.0, 0.8333, 0.0578], ["Si", 0.9995, 0.3329, 0.0578], ["C", 0.1667, 0.5, 0.0722], ["C", 0.3333, 0.8333, 0.0722], ["C", 0.1667, 1.0, 0.0722], ["C", 0.3333, 0.3333, 0.0722], ["C", 0.5, 0.6667, 0.0722], ["C", 0.5, 0.1667, 0.0722], ["C", 0.6667, 0.5, 0.0722], ["C", 0.8333, 0.8333, 0.0722], ["C", 0.6667, 1.0, 0.0722], ["C", 0.8333, 0.3333, 0.0722], ["C", 0.0, 0.6667, 0.0722], ["C", 0.0, 0.1667, 0.0722], ["Si", 0.1667, 0.5, 0.1157], ["Si", 0.3333, 0.8333, 0.1157], ["Si", 0.1667, 1.0, 0.1157], ["Si", 0.3333, 0.3333, 0.1157], ["Si", 0.5, 0.6667, 0.1157], ["Si", 0.5, 0.1667, 0.1157], ["Si", 0.6667, 0.5, 0.1157], ["Si", 0.8333, 0.8333, 0.1157], ["Si", 0.6667, 1.0, 0.1157], ["Si", 0.8333, 0.3333, 0.1157], ["Si", 0.0, 0.6667, 0.1157], ["Si", 0.0, 0.1667, 0.1157], ["C", 0.1667, 0.6667, 0.1302], ["C", 0.3333, 0.0, 0.1302], ["C", 0.1667, 0.1667, 0.1302], ["C", 0.3333, 0.5, 0.1302], ["C", 0.5, 0.8333, 0.1302], ["C", 0.5, 0.3333, 0.1302], ["C", 0.6667, 0.6667, 0.1302], ["C", 0.8333, 0.0, 0.1302], ["C", 0.6667, 0.1667, 0.1302], ["C", 0.8333, 0.5, 0.1302], ["C", 0.0, 0.8333, 0.1302], ["C", 0.0, 0.3333, 0.1302], ["Si", 0.1667, 0.6667, 0.1735], ["Si", 0.3333, 0.0, 0.1735], ["Si", 0.1667, 0.1667, 0.1735], ["Si", 0.3333, 0.5, 0.1735], ["Si", 0.5, 0.8333, 0.1735], ["Si", 0.5, 0.3333, 0.1735], ["Si", 0.6667, 0.6667, 0.1735], ["Si", 0.8333, 0.0, 0.1735], ["Si", 0.6667, 0.1667, 0.1735], ["Si", 0.8333, 0.5, 0.1735], ["Si", 0.0, 0.8333, 0.1735], ["Si", 0.0, 0.3333, 0.1735], ["C", 1.0, 0.5, 0.1878], ["C", 0.1667, 0.8333, 0.1878], ["C", 0.0, 0.0, 0.1878], ["C", 0.1667, 0.3333, 0.1878], ["C", 0.3333, 0.6667, 0.1878], ["C", 0.3333, 0.1667, 0.1878], ["C", 0.5, 0.5, 0.1878], ["C", 0.6667, 0.8333, 0.1878], ["C", 0.5, 1.0, 0.1878], ["C", 0.6667, 0.3333, 0.1878], ["C", 0.8333, 0.6667, 0.1878], ["C", 0.8333, 0.1667, 0.1878], ["Si", 1.0, 0.5, 0.2313], ["Si", 0.1667, 0.8333, 0.2313], ["Si", 0.0, 0.0, 0.2313], ["Si", 0.1667, 0.3333, 0.2313], ["Si", 0.3333, 0.6667, 0.2313], ["Si", 0.3333, 0.1667, 0.2313], ["Si", 0.5, 0.5, 0.2313], ["Si", 0.6667, 0.8333, 0.2313], ["Si", 0.5, 1.0, 0.2313], ["Si", 0.6667, 0.3333, 0.2313], ["Si", 0.8333, 0.6667, 0.2313], ["Si", 0.8333, 0.1667, 0.2313], ["C", 0.1667, 0.6667, 0.2458], ["C", 0.3333, 0.0, 0.2458], ["C", 0.1667, 0.1667, 0.2458], ["C", 0.3333, 0.5, 0.2458], ["C", 0.5, 0.8333, 0.2458], ["C", 0.5, 0.3333, 0.2458], ["C", 0.6667, 0.6667, 0.2458], ["C", 0.8333, 0.0, 0.2458], ["C", 0.6667, 0.1667, 0.2458], ["C", 0.8333, 0.5, 0.2458], ["C", 0.0, 0.8333, 0.2458], ["C", 0.0, 0.3333, 0.2458], ["H", 0.1667, 0.6667, 0.2704], ["H", 0.3333, 0.0, 0.2704], ["H", 0.1667, 0.1667, 0.2704], ["H", 0.3333, 0.5, 0.2704], ["H", 0.5, 0.8333, 0.2704], ["H", 0.5, 0.3333, 0.2704], ["H", 0.6667, 0.6667, 0.2704], ["H", 0.8333, 0.0, 0.2704], ["H", 0.6667, 0.1667, 0.2704], ["H", 0.8333, 0.5, 0.2704], ["H", 0.0, 0.8333, 0.2704], ["H", 0.0, 0.3333, 0.2704], ["Zr", 0.6089, 0.1743, 0.8047], ["O", 0.1852, 0.0222, 0.7221], ["O", 0.6899, 0.3423, 0.6677], ["O", 0.1965, 0.8358, 0.6684], ["O", 0.8514, 0.6711, 0.9626], ["O", 0.3216, 0.5642, 0.783], ["O", 0.664, 0.8347, 0.6655], ["Zr", 0.5359, 0.8703, 0.8282], ["O", 0.3394, 0.1613, 0.9628], ["O", 0.9984, 0.5206, 0.6683], ["O", 0.6574, 0.46, 0.9058], ["O", 0.1944, 0.8835, 0.7803], ["Zr", 0.3111, 0.9932, 0.8722], ["O", 0.7677, 0.1728, 0.7813], ["Sn", 0.7235, 0.4939, 0.8634], ["O", 0.2353, 0.4068, 0.8536], ["Zr", 0.0647, 0.7063, 0.8193], ["O", 0.3522, 0.3574, 0.7293], ["O", 0.3165, 0.1805, 0.8475], ["O", 0.6888, 0.0193, 0.723], ["Zr", 0.3329, 0.4991, 0.9334], ["O", 0.9792, 0.4782, 0.9614], ["O", 0.5505, 0.5172, 0.7817], ["Zr", 0.1667, 0.2088, 0.8746], ["O", 0.1562, 0.3421, 0.9621], ["O", 0.6366, 0.9762, 0.8982], ["Zr", 0.474, 0.2813, 0.9306], ["O", 0.0563, 0.5709, 0.8522], ["O", 0.8299, 0.1675, 0.6666], ["Zr", 0.2445, 0.611, 0.8703], ["O", 0.4911, 0.9842, 0.9617], ["Zr", 0.389, 0.5266, 0.6986], ["O", 0.8266, 0.326, 0.9067], ["Zr", 0.3852, 0.4738, 0.8197], ["O", 0.3136, 0.1481, 0.6686], ["O", 0.4973, 0.1521, 0.8987], ["Zr", 0.1336, 0.1551, 0.6963], ["O", 0.8415, 0.3638, 0.7216], ["Sn", 0.725, 0.6655, 0.8046], ["O", 0.5818, 0.5215, 0.8394], ["Zr", 0.8998, 0.3887, 0.7665], ["O", 0.4379, 0.6655, 0.9061], ["O", 0.3026, 0.8275, 0.7253], ["O", 0.1546, 0.4743, 0.9086], ["Zr", 0.3015, 0.7487, 0.773], ["O", 0.8711, 0.8615, 0.729], ["O", 0.5021, 0.9221, 0.7865], ["O", 0.9941, 0.9847, 0.9619], ["O", 0.4915, 0.0356, 0.8436], ["O", 0.7375, 0.0771, 0.8368], ["Sn", 0.5344, 0.3547, 0.7526], ["O", 0.9933, 0.1663, 0.9], ["O", 0.7141, 0.3785, 0.7806], ["Zr", 0.3505, 0.0159, 0.7007], ["O", 0.0241, 0.3068, 0.7856], ["O", 0.7004, 0.3154, 0.8444], ["O", 0.2691, 0.292, 0.7921], ["O", 0.6585, 0.3481, 0.9614], ["Zr", 0.8411, 0.5128, 0.9338], ["Sn", 0.1657, 0.6601, 0.6966], ["Zr", 0.2149, 0.079, 0.8055], ["O", 0.6537, 0.832, 0.9613], ["O", 0.4373, 0.1814, 0.7845], ["O", 0.1612, 0.835, 0.9619], ["O", 0.5102, 0.0278, 0.6686], ["O", 0.9458, 0.6842, 0.9073], ["O", 0.3371, 0.3318, 0.9085], ["Zr", 0.6824, 0.1559, 0.8782], ["O", 0.4414, 0.6672, 0.8432], ["Sn", 0.8169, 0.5222, 0.6957], ["Sn", 0.1982, 0.3728, 0.7581], ["O", 0.0572, 0.2194, 0.729], ["O", 0.1951, 0.3385, 0.6683], ["Zr", 0.0246, 0.8443, 0.749], ["O", 0.6632, 0.5048, 0.7231], ["O", 0.1702, 0.0199, 0.9005], ["O", 0.2865, 0.7547, 0.8203], ["O", 0.4803, 0.4724, 0.9612], ["Zr", 0.9778, 0.2909, 0.9307], ["Zr", 0.7007, 0.1753, 0.6983], ["O", 0.9029, 0.7048, 0.7832], ["O", 0.8388, 0.1658, 0.9626], ["Zr", 0.7025, 0.8523, 0.7095], ["O", 0.5043, 0.5096, 0.6658], ["O", 0.0706, 0.5883, 0.7799], ["O", 0.8598, 0.6625, 0.8397], ["O", 0.9933, 0.0124, 0.6672], ["O", 0.8283, 0.6687, 0.6667], ["O", 0.32, 0.6494, 0.6682], ["O", 0.0004, 0.6681, 0.7195], ["O", 0.5195, 0.1815, 0.7223], ["Zr", 0.8993, 0.0859, 0.8035], ["Zr", 0.519, 0.8511, 0.9331], ["O", 0.3055, 0.8145, 0.8877], ["O", 0.5181, 0.6906, 0.7237], ["O", 0.3478, 0.6666, 0.9624], ["O", 0.2076, 0.528, 0.7242], ["O", 0.0247, 0.0101, 0.781], ["Zr", 0.0418, 0.8698, 0.9333], ["O", 0.042, 0.1157, 0.8354], ["O", 0.7183, 0.8495, 0.8085], ["O", 0.1545, 0.909, 0.8383]]}, "definitions": "The barrier for holes is the channel's valence edge less the insulator's, and that for electrons is the insulator's conduction edge less the channel's. By our own rule, the glass's valence edge passes over one filled level for every 20 anions, which in oxides usually puts it 0.2 to 0.7 eV under the highest, and with nitrogen can put it further. Its conduction edge passes over up to as many empty levels that are spread over fewer than ten atoms.", "run_times": ["r²SCAN and HSE06 on the channel's crystal (8 atoms): 8 s on 16 vCPUs (Intel Xeon).", "melt, quench and vibrations of the glass with PET-MAD, 6 runs (105 atoms): 2,081 to 3,328 s each on 4 vCPUs (AMD EPYC).", "r²SCAN relaxation of the glass in the DFT code, 6 runs (105 atoms): 157 to 739 s each on 16 vCPUs (AMD EPYC, Intel Xeon).", "levels of the glass in the DFT code, once with HSE06 and twice with dielectric-dependent PBE0, 6 runs (105 atoms): 251 to 497 s each on 16 vCPUs (AMD EPYC, Intel Xeon).", "melt and quench of the insulator on the channel with PET-MAD, 10 runs (270 atoms): 1,268 to 1,880 s each on 16 vCPUs (AMD EPYC).", "r²SCAN relaxation of the stack in the DFT code, 10 runs (366 atoms): 175 to 508 s each on 16 vCPUs (AMD EPYC, Intel Xeon)."]}